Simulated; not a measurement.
{"formula": "PdS", "space_group": "P4_2/m", "property": "relaxed structure and ground state", "method": {"name": "rVV10", "program": "VASP 6.6.1", "in_general": "The crystal is relaxed with density functional theory in VASP, a plane-wave PAW code, using rVV10, a nonlocal van der Waals functional, with spin. DFT starts from a learned potential's guess (PET-MAD or PET-OMat) where that lies near the starting structure, and from the starting structure too where the guess goes far. A few collinear magnetic orders are tried wherever a moment survives, and the relaxation keeps the starting symmetry unless such an order lowers it. All this is at 0 K, for perfectly ordered crystals, without zero-point energy, spin–orbit coupling or a Hubbard U. VASP gives the energies, forces and stresses, and our own optimiser moves the atoms and the cell, with the stress corrected for the finite cutoff."}, "structure": {"cell": {"a": 6.57, "c": 6.726}, "sites": [["Pd", "2c", 0, 0.5, 0], ["Pd", "2e", 0, 0, 0.25], ["Pd", "4j", 0.4697, 0.258, 0], ["S", "8k", 0.1935, 0.3074, 0.2285]], "relaxed_in": "rVV10", "starting_structure": "a measured one from the Crystallography Open Database", "before_relaxation": {"space_group": "P4_2/m", "cell": {"a": 6.429, "c": 6.611}, "sites": [["Pd", "2c", 0, 0.5, 0], ["Pd", "2e", 0, 0, 0.25], ["Pd", "4j", 0.4678, 0.2571, 0], ["S", "8k", 0.1936, 0.3075, 0.229]]}}, "values": {"volume_Å3_per_atom": 18.15, "density_g_per_cm3": 6.34, "formation_energy_eV_per_atom": -0.392, "band_gap_eV": 0.0, "magnetic_order": "none"}, "measured": ["Measured at an unlisted temperature: a = 6.429 Å and c = 6.611 Å (Brese et al., Acta Crystallographica C, 1985; COD 9013399). The relaxed volume is 6.2% larger. In the measured cell, the relaxed fractional coordinates put every atom within 0.02 Å of its measured place."], "notes_on_the_results": {"notes": ["Relaxed PdS: space group P4_2/m, 16 atoms in the primitive cell, 18.15 Å³ per atom, 6.34 g/cm³", "Neighbours: Pd1 has 4 S at 2.36 Å [PdS₄ square, angles 81 to 99°]. Pd2 has 4 S at 2.39 Å [PdS₄ square]. Pd3 has 4 S (2 at 2.38 and 2 at 2.40 Å) [PdS₄ square, angles 80 to 100°]. S has 4 Pd at 2.36 to 2.40 Å. The shortest Pd–Pd distance is 3.21 Å.", "Formation energy: −0.392 eV per atom, from fcc Pd (space group Fm-3m, ferromagnetic in rVV10, unlike the real metal) and orthorhombic S₈ (space group Fddd).", "Magnetism: no moments. No lower state came from starting with parallel spins.", "Band gap (rVV10): none, or under 0.05 eV, as the valence and conduction bands touch or nearly do. They are at most 0.01 eV apart, and the search goes no further. The density of states at the Fermi level, averaged over about 0.1 eV, is 0.03 per eV per atom."]}, "run_times": {"this_calculation": ["VASP, rVV10 single point, 4 runs (16 atoms): from 51 s (3×3×3 k-mesh, spin-polarised, light settings) to 1.8 min (96 k-points, light settings) on 32 vCPUs, summing to 5.5 min.", "The learned potential PET-OMat, finite-difference Hessian to precondition DFT's relaxation (16 atoms): 9 s on 4 vCPUs (Intel Xeon).", "VASP, rVV10 relaxation (16 atoms, 96 k-points, 3 steps): 3.2 min on 32 vCPUs (Intel Xeon).", "VASP, rVV10 single point with band energies (16 atoms, 144 k-points, bands at 298 k-points): 8.7 min on 32 vCPUs (AMD EPYC).", "Together these used 9.3 vCPU-hours."]}}